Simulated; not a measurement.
{"material": "amorphous Hf₀.₆Ti₀.₄O₂ on monolayer MoSe₂", "family": "amorphous insulators on monolayer channels", "design": {"channel": "MoSe2", "host": "Hf", "guest": "Ti", "share": 0.4, "nitrogen": 0}, "what": "one periodic stack of amorphous Hf₀.₆Ti₀.₄O₂ and monolayer MoSe₂, with two interfaces", "formula": "Hf24Mo12Ti16H8O84Se24", "method": "A stack is periodic, with one perfect trigonal prismatic sheet of 12 formula units between the two faces of a film of the insulator. The film was melted and quenched alone by the learned potential PET-MAD, with every mass set to 25 u, and four hydrogens on each face, which extra anions balance (two H₂O in an oxide). Restraints kept it within 21 Å, the anions apart, and each hydrogen on an anion near its face. That potential, with D3's dispersion, laid the sheet on the film and set the stack's height. Then r²SCAN+rVV10 relaxed its atoms for up to about eight steps at Γ, and r²SCAN at one other k-point lined up the sheet and the film's middle by the potentials at their atoms. The insulator's edges are medians over 6 cells of the glass alone, which PET-MAD quenched and r²SCAN relaxed. They are from PBE0 with 1/ε∞ of exact exchange, in one snapshot of PET-MAD's zero-point and 300 K vibrations. The sheet is cut from the 2H crystal, as r²SCAN+rVV10 relaxes that. Its edges are the free sheet's in HSE06, each moved as spin–orbit coupling moves r²SCAN's. The code is our DFT code, but for the crystal, the spin–orbit shifts and the glass's ε∞, which are VASP's.", "check_against_measurements": {"summary": "This method failed its check, against 20 barriers for holes by photoemission on MoS₂ and WS₂ of one or more layers. A change of insulator was 1.31 eV off (root mean square), where 0.5 was allowed and predicting no change gives 1.28. The values were 1.0 eV off, and the worst, one each of TiO₂ and ZnO, 2.5 eV. Three changes of channel on silica were 0.95 eV off, against 0.57. Six conduction edges by internal photoemission were from 0.4 eV too low to 1.4 eV too high. These figures are from before hydrogen was tethered to the anions in the melt. The channel's gap, which the barrier for electrons subtracts, is unchecked, as are the density, the permittivity and the bonds.", "properties": {}}, "caveats": ["The barriers rest on the dipoles of the film's faces, which the potential and the assumed amount of hydrogen set, and the standard errors leave that out. The potential feels no long-range field, and nothing keeps a film unpolarised. So a stack's barriers are for the film's middle, between faces whose own can differ by 2 eV. An insulator that is grown on a sheet may meet it quite differently, and its screening of the sheet's gap isn't included.", "A stack has a gap if r²SCAN gives it over 0.3 eV at its one k-point. The others are averaged in, and the mean is unsound if they are the majority.", "By our own rule, a cell is partly crystallised if its cations' strongest Bragg peak is over half a perfect crystal's. Glassy ones have 0.15 to 0.4 of it, and some lie between.", "The hybrid's gaps of these glasses can miss those of real films by about 2 eV either way. Silica's is 9.9 eV against a measured 8.9 (Afanas'ev and Stesmans, 2000).", "The quick quench leaves defects in some films, such as molecules of water, or silicon with under four anions."], "this_stack": {"electron_barrier_ev": 0.692, "hole_barrier_ev": 2.841, "r2scan_gap_at_one_k_point_ev": 1.554}, "mean_of_all_stacks": {"electron_barrier_ev": 0.868, "hole_barrier_ev": 2.665, "percent_with_a_gap": 100.0}, "partly_crystallised": false, "strongest_bragg_peak_of_the_cations": 0.318, "closest_pair_across_without_hydrogen": {"atoms": "Se–O", "angstrom": 3.01}, "hydrogens_on_no_anion": 0, "oxygens_with_two_or_more_hydrogens": 1, "quench_ps": 14.1, "structure_from_learned_potential": {"lattice_angstrom": [[11.46, 0.0, 0.0], [-5.73, 9.924, 0.0], [0.0, 0.0, 24.649]], "sites_fractional": [["Mo", 0.1726, 0.6951, 0.07], ["Se", 0.8397, 0.3596, 0.0016], ["Se", 0.8379, 0.3591, 0.1363], ["Mo", 0.3393, 0.0265, 0.0696], ["Se", 0.0059, 0.6936, 0.0023], ["Se", 0.0038, 0.6919, 0.1368], ["Mo", 0.1718, 0.194, 0.0697], ["Se", 0.8391, 0.8595, 0.0021], ["Se", 0.8375, 0.859, 0.1363], ["Mo", 0.3396, 0.5271, 0.0692], ["Se", 0.0057, 0.1934, 0.0022], ["Se", 0.0052, 0.1933, 0.1368], ["Mo", 0.5055, 0.8593, 0.0693], ["Se", 0.1724, 0.5291, 0.0039], ["Se", 0.1719, 0.527, 0.1363], ["Mo", 0.5068, 0.3601, 0.0681], ["Se", 0.1711, 0.0271, 0.0035], ["Se", 0.172, 0.0268, 0.1369], ["Mo", 0.6717, 0.6921, 0.0688], ["Se", 0.3379, 0.36, 0.0017], ["Se", 0.3415, 0.3597, 0.1351], ["Mo", 0.8392, 0.0266, 0.0692], ["Se", 0.5054, 0.693, 0.0016], ["Se", 0.5059, 0.6928, 0.1363], ["Mo", 0.6725, 0.1928, 0.0687], ["Se", 0.3389, 0.8602, 0.0024], ["Se", 0.3401, 0.8609, 0.137], ["Mo", 0.8384, 0.5258, 0.0689], ["Se", 0.505, 0.1918, 0.0015], ["Se", 0.5066, 0.1941, 0.1359], ["Mo", 0.0046, 0.8589, 0.0698], ["Se", 0.6729, 0.5269, 0.001], ["Se", 0.6718, 0.5257, 0.1358], ["Mo", 0.0051, 0.3595, 0.0695], ["Se", 0.6723, 0.0253, 0.0019], ["Se", 0.6725, 0.0267, 0.1359], ["Hf", 0.4067, 0.2586, 0.7528], ["O", 0.3269, 0.3508, 0.3922], ["O", 0.212, 0.9549, 0.887], ["O", 0.8217, 0.7495, 0.6768], ["O", 0.9049, 0.4448, 0.8389], ["Hf", 0.7081, 0.411, 0.5884], ["O", 0.6006, 0.6222, 0.847], ["O", 0.6809, 0.5342, 0.5304], ["O", 0.2162, 0.8658, 0.3941], ["O", 0.1502, 0.4076, 0.8976], ["Ti", 0.7074, 0.2294, 0.3802], ["Hf", 0.4407, 0.7558, 0.4863], ["O", 0.485, 0.2628, 0.5689], ["Hf", 0.7645, 0.8831, 0.6799], ["O", 0.9923, 0.976, 0.8171], ["Hf", 0.9808, 0.5721, 0.7772], ["O", 0.7282, 0.8795, 0.7619], ["O", 0.3517, 0.5782, 0.457], ["Hf", 0.4627, 0.2866, 0.3729], ["Ti", 0.1249, 0.0968, 0.6703], ["O", 0.352, 0.8225, 0.7501], ["O", 0.4259, 0.3503, 0.8193], ["Ti", 0.9361, 0.1521, 0.5851], ["O", 0.184, 0.4591, 0.6834], ["O", 0.1631, 0.4203, 0.3556], ["Hf", 0.1206, 0.9982, 0.3764], ["O", 0.2561, 0.2855, 0.4986], ["O", 0.1162, 0.7497, 0.8087], ["O", 0.0764, 0.7699, 0.5832], ["O", 0.6324, 0.7597, 0.6158], ["O", 0.0359, 0.0774, 0.4194], ["Ti", 0.5759, 0.5966, 0.581], ["O", 0.8802, 0.1531, 0.8551], ["O", 0.8346, 0.6081, 0.7572], ["O", 0.2475, 0.7608, 0.5019], ["O", 0.9824, 0.6005, 0.3688], ["O", 0.3078, 0.0679, 0.7791], ["O", 0.8505, 0.1868, 0.5272], ["Hf", 0.204, 0.4164, 0.6003], ["Ti", 0.85, 0.65, 0.3547], ["O", 0.9059, 0.4522, 0.5746], ["O", 0.5129, 0.0733, 0.7273], ["Ti", 0.2146, 0.4166, 0.7477], ["O", 0.5907, 0.6049, 0.7292], ["O", 0.7553, 0.6332, 0.4216], ["Ti", 0.3965, 0.0965, 0.6001], ["Hf", 0.2497, 0.3255, 0.3125], ["Ti", 0.7059, 0.5574, 0.7053], ["O", 0.849, 0.5525, 0.6488], ["O", 0.5172, 0.3481, 0.4544], ["Hf", 0.0927, 0.7096, 0.447], ["Ti", 0.0333, 0.9147, 0.5412], ["Ti", 0.7463, 0.7377, 0.4826], ["O", 0.0457, 0.9549, 0.6236], ["O", 0.8567, 0.7952, 0.5435], ["O", 0.6698, 0.3845, 0.3743], ["O", 0.9848, 0.0585, 0.5303], ["O", 0.3973, 0.5018, 0.5873], ["Hf", 0.3637, 0.2028, 0.4963], ["O", 0.1007, 0.5313, 0.444], ["Hf", 0.5686, 0.9087, 0.6007], ["Ti", 0.5698, 0.943, 0.7533], ["O", 0.1141, 0.9083, 0.7177], ["Hf", 0.9842, 0.4762, 0.6509], ["O", 0.1511, 0.1299, 0.3182], ["Hf", 0.0038, 0.3473, 0.8455], ["Hf", 0.3074, 0.945, 0.7104], ["O", 0.0637, 0.8671, 0.4751], ["O", 0.2571, 0.2795, 0.7223], ["O", 0.9216, 0.5754, 0.485], ["O", 0.3252, 0.8972, 0.6323], ["Hf", 0.9477, 0.4005, 0.5015], ["O", 0.9558, 0.8244, 0.3528], ["O", 0.9813, 0.3026, 0.6245], ["O", 0.7083, 0.3069, 0.5151], ["Hf", 0.2144, 0.3925, 0.4452], ["O", 0.2137, 0.385, 0.243], ["O", 0.0565, 0.271, 0.7793], ["Ti", 0.3096, 0.6917, 0.804], ["Hf", 0.8936, 0.0823, 0.4603], ["O", 0.7123, 0.1119, 0.4345], ["O", 0.2872, 0.6988, 0.8767], ["O", 0.4501, 0.8645, 0.4209], ["O", 0.76, 0.5996, 0.2912], ["O", 0.7389, 0.1074, 0.7558], ["Hf", 0.7021, 0.2501, 0.7184], ["Hf", 0.0002, 0.426, 0.3746], ["O", 0.0787, 0.6592, 0.6957], ["O", 0.4322, 0.3432, 0.3019], ["O", 0.5436, 0.0671, 0.5809], ["O", 0.1408, 0.5229, 0.7886], ["O", 0.1362, 0.2125, 0.6173], ["O", 0.5769, 0.8864, 0.685], ["O", 0.7864, 0.0207, 0.6187], ["O", 0.8974, 0.3972, 0.7253], ["Hf", 0.9968, 0.7617, 0.6591], ["Ti", 0.2297, 0.7512, 0.5783], ["Ti", 0.5733, 0.6883, 0.7928], ["O", 0.405, 0.7576, 0.5694], ["Hf", 0.9005, 0.069, 0.7888], ["Hf", 0.7211, 0.4557, 0.4577], ["O", 0.8384, 0.2748, 0.3334], ["O", 0.5808, 0.689, 0.5097], ["O", 0.1154, 0.3932, 0.5286], ["O", 0.5143, 0.125, 0.3633], ["Ti", 0.3968, 0.9846, 0.4109], ["O", 0.8334, 0.3673, 0.4287], ["O", 0.3111, 0.1143, 0.4166], ["O", 0.5126, 0.8193, 0.8113], ["O", 0.6062, 0.3583, 0.7308], ["O", 0.9588, 0.0477, 0.7044], ["O", 0.62, 0.9425, 0.5193], ["O", 0.1636, 0.582, 0.6034], ["O", 0.9968, 0.2841, 0.4354], ["O", 0.7054, 0.2732, 0.6421], ["O", 0.4716, 0.0776, 0.4778], ["O", 0.2608, 0.0399, 0.5514], ["O", 0.6138, 0.4986, 0.6321], ["Ti", 0.6353, 0.1115, 0.505], ["O", 0.7763, 0.8828, 0.4472], ["O", 0.3717, 0.572, 0.7809], ["Hf", 0.1331, 0.9291, 0.8149], ["O", 0.2145, 0.9532, 0.2967], ["O", 0.3297, 0.1228, 0.668], ["H", 0.2683, 0.4384, 0.2134], ["H", 0.189, 0.9883, 0.2661], ["H", 0.1865, 0.8602, 0.2898], ["H", 0.6756, 0.5167, 0.2859], ["H", 0.2134, 0.5032, 0.9002], ["H", 0.4849, 0.4392, 0.8355], ["H", 0.2525, 0.7555, 0.8895], ["H", 0.2559, 0.035, 0.9087]]}, "structure_after_r2scan": {"lattice_angstrom": [[11.46, 0.0, 0.0], [-5.73, 9.924, 0.0], [0.0, 0.0, 24.649]], "sites_fractional": [["Mo", 0.1986, 0.7309, 0.076], ["Se", 0.8658, 0.3954, 0.0078], ["Se", 0.8646, 0.3952, 0.1428], ["Mo", 0.3667, 0.0631, 0.0757], ["Se", 0.032, 0.7295, 0.0082], ["Se", 0.0311, 0.729, 0.1435], ["Mo", 0.1986, 0.2309, 0.0758], ["Se", 0.866, 0.896, 0.0078], ["Se", 0.8645, 0.8952, 0.1431], ["Mo", 0.3668, 0.5628, 0.0754], ["Se", 0.0311, 0.2282, 0.0081], ["Se", 0.0309, 0.228, 0.1434], ["Mo", 0.532, 0.8957, 0.0755], ["Se", 0.1984, 0.5634, 0.0096], ["Se", 0.1987, 0.5628, 0.1422], ["Mo", 0.5327, 0.3959, 0.0744], ["Se", 0.1986, 0.0636, 0.0096], ["Se", 0.1991, 0.0634, 0.1432], ["Mo", 0.699, 0.7293, 0.0751], ["Se", 0.3651, 0.3963, 0.0074], ["Se", 0.3684, 0.3965, 0.1422], ["Mo", 0.8655, 0.0621, 0.0755], ["Se", 0.5323, 0.7296, 0.0077], ["Se", 0.533, 0.7294, 0.1428], ["Mo", 0.6987, 0.229, 0.0752], ["Se", 0.3654, 0.896, 0.0081], ["Se", 0.3662, 0.8969, 0.1433], ["Mo", 0.8658, 0.5625, 0.0754], ["Se", 0.5322, 0.2284, 0.0074], ["Se", 0.5331, 0.2305, 0.1427], ["Mo", 0.0311, 0.8952, 0.076], ["Se", 0.7, 0.5632, 0.0073], ["Se", 0.6984, 0.562, 0.1423], ["Mo", 0.031, 0.3941, 0.0757], ["Se", 0.699, 0.0621, 0.0079], ["Se", 0.6988, 0.0626, 0.1428], ["Hf", 0.3933, 0.2321, 0.7413], ["O", 0.3222, 0.3423, 0.3896], ["O", 0.1785, 0.9383, 0.8894], ["O", 0.8236, 0.7438, 0.6689], ["O", 0.9127, 0.4492, 0.8365], ["Hf", 0.6972, 0.3973, 0.5872], ["O", 0.5907, 0.6002, 0.8369], ["O", 0.6716, 0.5191, 0.5295], ["O", 0.2075, 0.8513, 0.3926], ["O", 0.1529, 0.4141, 0.8989], ["Ti", 0.6991, 0.2152, 0.3789], ["Hf", 0.4321, 0.7424, 0.485], ["O", 0.4766, 0.249, 0.5671], ["Hf", 0.7443, 0.8572, 0.6818], ["O", 0.9837, 0.9692, 0.8112], ["Hf", 0.9841, 0.5695, 0.7733], ["O", 0.7225, 0.8852, 0.7634], ["O", 0.3441, 0.5656, 0.4555], ["Hf", 0.4547, 0.2717, 0.3712], ["Ti", 0.1044, 0.0779, 0.6705], ["O", 0.3565, 0.8123, 0.7443], ["O", 0.3683, 0.3531, 0.7944], ["Ti", 0.9268, 0.138, 0.585], ["O", 0.2095, 0.4411, 0.685], ["O", 0.1534, 0.4061, 0.3549], ["Hf", 0.1122, 0.988, 0.374], ["O", 0.2432, 0.2677, 0.4949], ["O", 0.1298, 0.7551, 0.7984], ["O", 0.069, 0.7499, 0.578], ["O", 0.615, 0.7413, 0.6153], ["O", 0.0213, 0.0598, 0.4173], ["Ti", 0.5655, 0.5817, 0.5787], ["O", 0.8855, 0.1581, 0.8534], ["O", 0.8355, 0.604, 0.7533], ["O", 0.2396, 0.7423, 0.5005], ["O", 0.9733, 0.5879, 0.3686], ["O", 0.2988, 0.0567, 0.7796], ["O", 0.8401, 0.1736, 0.5269], ["Hf", 0.196, 0.3985, 0.601], ["Ti", 0.8442, 0.6398, 0.3526], ["O", 0.8937, 0.4362, 0.5733], ["O", 0.5054, 0.0713, 0.7323], ["Ti", 0.2323, 0.4048, 0.7516], ["O", 0.6153, 0.647, 0.7212], ["O", 0.7501, 0.6206, 0.4199], ["Ti", 0.3905, 0.0808, 0.5974], ["Hf", 0.2453, 0.3156, 0.3111], ["Ti", 0.7063, 0.5588, 0.7024], ["O", 0.8401, 0.542, 0.6468], ["O", 0.5091, 0.3344, 0.4531], ["Hf", 0.0842, 0.696, 0.4466], ["Ti", 0.0236, 0.9054, 0.538], ["Ti", 0.7368, 0.7258, 0.4797], ["O", 0.0432, 0.9409, 0.6169], ["O", 0.847, 0.7813, 0.54], ["O", 0.6616, 0.3692, 0.3734], ["O", 0.9728, 0.0445, 0.5278], ["O", 0.3877, 0.4823, 0.5824], ["Hf", 0.3544, 0.1893, 0.4943], ["O", 0.0921, 0.5164, 0.4428], ["Hf", 0.565, 0.895, 0.5996], ["Ti", 0.5694, 0.9438, 0.7541], ["O", 0.1094, 0.9071, 0.711], ["Hf", 0.9722, 0.4635, 0.6485], ["O", 0.1384, 0.1202, 0.3169], ["Hf", 0.0124, 0.3528, 0.8445], ["Hf", 0.2983, 0.9291, 0.7098], ["O", 0.0561, 0.8537, 0.4722], ["O", 0.2298, 0.2314, 0.7126], ["O", 0.9136, 0.561, 0.4841], ["O", 0.311, 0.8819, 0.6313], ["Hf", 0.9397, 0.3856, 0.5007], ["O", 0.9496, 0.8136, 0.3499], ["O", 0.9745, 0.2916, 0.626], ["O", 0.6981, 0.2924, 0.5138], ["Hf", 0.2058, 0.3805, 0.4433], ["O", 0.2212, 0.3925, 0.2441], ["O", 0.0651, 0.2682, 0.7792], ["Ti", 0.3053, 0.692, 0.802], ["Hf", 0.8819, 0.0688, 0.4587], ["O", 0.7049, 0.0991, 0.4332], ["O", 0.2783, 0.6961, 0.8747], ["O", 0.4425, 0.8505, 0.4192], ["O", 0.7501, 0.5852, 0.2903], ["O", 0.7373, 0.1113, 0.7563], ["Hf", 0.6954, 0.2491, 0.72], ["Hf", 0.9912, 0.4122, 0.3737], ["O", 0.0746, 0.6502, 0.6921], ["O", 0.4231, 0.3219, 0.2998], ["O", 0.5378, 0.0538, 0.5794], ["O", 0.1447, 0.5177, 0.7859], ["O", 0.1188, 0.1932, 0.6131], ["O", 0.5744, 0.8903, 0.6838], ["O", 0.7795, 0.9986, 0.6165], ["O", 0.8935, 0.3924, 0.7244], ["Hf", 0.9961, 0.754, 0.6532], ["Ti", 0.2224, 0.7331, 0.5775], ["Ti", 0.5715, 0.692, 0.7908], ["O", 0.3981, 0.7457, 0.5684], ["Hf", 0.8989, 0.073, 0.7869], ["Hf", 0.713, 0.4419, 0.4563], ["O", 0.8304, 0.2599, 0.3325], ["O", 0.5715, 0.6749, 0.5084], ["O", 0.1068, 0.3809, 0.5285], ["O", 0.5062, 0.1098, 0.3618], ["Ti", 0.3878, 0.9691, 0.4088], ["O", 0.8247, 0.3526, 0.4277], ["O", 0.3016, 0.1015, 0.4147], ["O", 0.5096, 0.8226, 0.8129], ["O", 0.5981, 0.3579, 0.7312], ["O", 0.9417, 0.0322, 0.7009], ["O", 0.6132, 0.9298, 0.5176], ["O", 0.1573, 0.5647, 0.6057], ["O", 0.9882, 0.2705, 0.435], ["O", 0.6959, 0.2634, 0.6435], ["O", 0.4626, 0.0631, 0.4758], ["O", 0.2546, 0.0263, 0.5483], ["O", 0.6044, 0.4866, 0.6321], ["Ti", 0.6263, 0.0983, 0.5041], ["O", 0.7627, 0.8694, 0.4447], ["O", 0.3775, 0.5811, 0.7777], ["Hf", 0.1247, 0.9234, 0.8149], ["O", 0.2224, 0.9579, 0.2973], ["O", 0.3448, 0.1142, 0.6676], ["H", 0.2165, 0.4695, 0.2317], ["H", 0.2083, 0.9995, 0.2657], ["H", 0.2065, 0.8697, 0.2874], ["H", 0.666, 0.5031, 0.2831], ["H", 0.2094, 0.5094, 0.9061], ["H", 0.4364, 0.4246, 0.817], ["H", 0.2657, 0.7629, 0.8936], ["H", 0.1755, 0.977, 0.9239]]}, "definitions": "The barrier for holes is the channel's valence edge less the insulator's, and that for electrons is the insulator's conduction edge less the channel's. By our own rule, the glass's valence edge passes over one filled level for every 20 anions, which in oxides usually puts it 0.2 to 0.7 eV under the highest, and with nitrogen can put it further. Its conduction edge passes over up to as many empty levels that are spread over fewer than ten atoms.", "run_times": ["r²SCAN and HSE06 on the channel in our DFT code, 2 runs (3 to 12 atoms): 10 to 58 s each on 16 vCPUs (AMD EPYC).", "melt, quench and vibrations of the glass with PET-MAD, 6 runs (105 atoms): 1,919 to 3,175 s each on 4 vCPUs (AMD EPYC).", "r²SCAN relaxation of the glass in our DFT code, 6 runs (105 atoms): 136 to 359 s each on 16 vCPUs (AMD EPYC).", "levels of the glass in our DFT code, once with HSE06 and twice with dielectric-dependent PBE0, 6 runs (105 atoms): 445 to 846 s each on 16 vCPUs (AMD EPYC, Intel Xeon).", "melt and quench of the film with PET-MAD, 16 runs (132 atoms): 1,866 to 3,560 s each on 4 vCPUs (AMD EPYC).", "relaxation of the sheet on the film with PET-MAD and D3, 16 runs (168 atoms): 516 to 724 s each on 4 vCPUs (AMD EPYC).", "r²SCAN+rVV10 relaxation of the stack in our DFT code, 16 runs (168 atoms): 108 to 250 s each on 16 vCPUs (AMD EPYC, Intel Xeon)."]}